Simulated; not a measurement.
{"formula": "Sr2MgTeO6", "space_group": "Fm-3m", "property": "electric field gradients and quadrupole couplings", "method": {"name": "r²SCAN", "program": "dft", "known_error": "In our tests on 74 crystals, 83 quadrupole couplings of various elements lay typically 10% from the measured ones, and within 25% four times in five, though small ones can be far off."}, "notes": ["The gradients are for atoms at rest. Vzz is the tensor's principal value of largest size. A coupling is the size of eQVzz/h, for the isotope's tabulated quadrupole moment Q (Stone, IAEA, INDC(NDS)-0833, 2021).", "Spin–orbit coupling is left out, which can move the gradients at and beside Te. In our tests it moved some heavy elements' by next to nothing, and Bi's in Bi₂Se₃ by over half.", "The remaining notes are on the crystal's structure and ground state.", "The gap in r²SCAN is typically 20 to 30% too narrow, by our tests."], "structure": {"cell": {"a": 7.922}, "sites": [["Sr", "8c", 0.25, 0.25, 0.25], ["Mg", "4a", 0, 0, 0], ["Te", "4b", 0.5, 0.5, 0.5], ["O", "24e", 0.2585, 0, 0]], "relaxed_in": "r²SCAN", "starting_structure": "a calculated one from the Open Quantum Materials Database"}, "values": {"sites": {"Sr": {"Vzz_1e21_V_per_m2": 0.0}, "Mg": {"Vzz_1e21_V_per_m2": 0.0}, "Te": {"Vzz_1e21_V_per_m2": 0.0}, "O": {"Vzz_1e21_V_per_m2": 10.0, "asymmetry": 0.0, "Vzz_axis": "along ⟨100⟩ (along its bonds to Mg and Te)", "isotope": "17O", "quadrupole_coupling_size_MHz": 6.19, "highest_NQR_line_MHz": 1.86}}}, "ground_state": {"method": "r²SCAN", "program": "dft", "energy_above_hull_meV_per_atom": 0, "magnetic_order": "none"}, "notes_on_the_results": {"notes": ["Among the atoms of O, Vzz lies along 3 different directions.", "By Löwdin's projections, O's p orbital along the axis of Vzz holds 1.55 electrons, and the two across it 1.79 each on average. These counts move charge from anions to cations, so they compare only between sites with like neighbours, and to about 0.03 electron. In our tests such counts followed large changes of a gradient, but not always those of about 10%."]}, "run_times": {"this_property": ["r²SCAN single point with electric field gradients (10 atoms, 7×7×7 k-mesh): 6 s on 4 vCPUs (AMD EPYC).", "r²SCAN single point (10 atoms, 7×7×7 k-mesh): 5 s on 4 vCPUs (AMD EPYC).", "Together these used 44 vCPU-seconds."]}}